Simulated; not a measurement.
{"formula": "KGaSnTe3", "space_group": "Cmcm", "property": "orbital make-up of the electronic states", "method": {"name": "r²SCAN+rVV10, with Löwdin's projections of the states", "program": "our DFT code", "known_error": "In our tests on 61 crystals, our DFT code and VASP agreed within 0.05 eV on a centre and 1 point on a share nine times in ten, but another choice of orbitals often changes a share by 10 to 60% of itself, and typically moves a centre by 0.1 eV, or by 0.3 for an early metal's d and 0.7 for a metal's p."}, "notes": ["Our DFT code projects the states on free atoms' orbitals, made orthogonal by Löwdin's method, and our own script averages over energy, so counts and shares are approximate.", "A shell's centre is the mean energy of the middle 80% of its filled states, over all its element's atoms, and its marks are the means around their 10% and 90% points. Its count includes its share of the bonds, so a formally empty shell has one too.", "Energies are from the Fermi level, and states are counted down to −17 eV. A shell may have gaps between its marks, so its centre is a mean and needn't be a level. Weight in a distant band can pull a mark far out, and the centre too.", "Densities of states are of both spins, and are converged to about 5%, except beside narrow peaks and in dips. Those at the Fermi level are averaged over about 0.1 eV, so beside a steep edge they take in its tail.", "The empty d shell of K isn't projected on, though those of Ca, Sr and Ba are. So the other atoms' figures take in part of that weight, and can read up to about a fifth higher than they would beside one of those three.", "The rest of the states lies in shells that aren't named, such as most elements' outer s, or in no orbital, as between the atoms. Most metals' empty p shells aren't projected on, so their neighbours' counts and shares take in part of that weight.", "These states are calculated without spin–orbit coupling, which would split Sn 5p and Te 5p."], "values": {"filled_shells": {"K 3p": {"electrons_per_atom": 6.0, "centre_eV": -14.84, "lower_mark_eV": -14.9, "upper_mark_eV": -14.8}, "Ga 4s": {"electrons_per_atom": 1.2, "centre_eV": -7.37, "lower_mark_eV": -12.3, "upper_mark_eV": -4.3}, "Ga 4p": {"electrons_per_atom": 1.9, "centre_eV": null, "lower_mark_eV": null, "upper_mark_eV": -2.1}, "Sn 5s": {"electrons_per_atom": 1.9, "centre_eV": -5.99, "lower_mark_eV": -9.2, "upper_mark_eV": -0.8}, "Sn 5p": {"electrons_per_atom": 1.9, "centre_eV": null, "lower_mark_eV": null, "upper_mark_eV": -1.8}, "Te 5s": {"electrons_per_atom": 1.7, "centre_eV": -11.33, "lower_mark_eV": -12.5, "upper_mark_eV": -7.4}, "Te 5p": {"electrons_per_atom": 4.5, "centre_eV": -2.78, "lower_mark_eV": -5.7, "upper_mark_eV": -1.3}}, "states_at_the_fermi_level_per_eV_per_atom": 0.055, "mean_states_per_eV_per_atom_in_ranges_from_the_fermi_level": {"−1.5 to 0 eV": 0.27, "−0.3 to 0 eV": 0.091, "0 to 0.3 eV": 0.035, "0 to 1.5 eV": 0.21}, "shares_at_the_fermi_level_percent": {"Te 5p": 47, "Sn 5s": 17, "Sn 5p": 13, "Ga 4s": 12, "Ga 4p": 6, "Te 5s": 1, "the rest": 3}, "states_at_the_fermi_level_per_eV_per_atom_of_its_element": {"Ga 4s": 0.04, "Ga 4p": 0.02, "Sn 5s": 0.057, "Sn 5p": 0.043, "Te 5s": 0.001, "Te 5p": 0.052}}, "structure": {"cell": {"a": 4.433, "b": 15.285, "c": 11.834}, "sites": [["K", "4c", 0, 0.2563, 0.25], ["Ga", "4c", 0, 0.5461, 0.25], ["Sn", "4a", 0, 0, 0], ["Te", "4c", 0, 0.9393, 0.25], ["Te", "8f", 0, 0.362, 0.5649]], "relaxed_in": "r²SCAN+rVV10", "starting_structure": "a calculated one from the Open Quantum Materials Database"}, "ground_state": {"method": "r²SCAN+rVV10", "program": "our DFT code", "energy_above_hull_meV_per_atom": 33, "magnetic_order": "none"}, "notes_on_the_results": {"notes": ["Part of Ga 4p lies far down, among the s bands, which pull its lower mark down to −11.7 eV, and can pull its centre too, which comes out at −5.52 eV, so neither is given as a value.", "Part of Sn 5p lies far down, among the s bands, which pull its lower mark down to −11.2 eV, and can pull its centre too, which comes out at −4.12 eV, so neither is given as a value.", "Within 1.5 eV of the Fermi level the density of states, per eV and atom and averaged over about 0.1 eV, is highest (0.66) at the lower end of that range. Within 1.5 eV of the Fermi level it is lowest (0.033) at +0.15 eV."]}, "run_times": {"this_property": ["Our DFT code, r²SCAN+rVV10 single point with density of states (12 atoms, 192 k-points, 1,536-point k-mesh for the density of states): 2.2 min on 16 vCPUs (Intel Xeon)."]}}